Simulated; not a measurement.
{"series": "A molecule parts over two of the surface's atoms (the etchant: HF; the proton's relay: none; the surface: bare amorphous InGaZnO₄; the atoms to which its halves are drawn: Ga and O; the earlier steps' gas: HF)", "what_changes": "the number of earlier steps on that atom", "about": "These values are gathered from the members' own records, and the series may have further members that aren't given here. A pair of members is compared in the methods that have both. The methods disagree on it if two put it in opposite orders, each by more than any stated margin, and it's otherwise too close to tell if one is within that margin. Signs are counted likewise. A percentage is null where the mean size is within the margin. Agreement between methods doesn't show that they're right.", "quantities": [{"quantity": "the adsorption energy, in eV", "methods_and_checks": ["Plane-wave PAW DFT on slabs in the DFT code, with no zero-point terms. A learned potential proposed the structures, r²SCAN+rVV10 converged them, and any other method is a single point on those. This sort of step hasn't been checked against measurements. Where 17 saddles from the same search were set against experiments, mostly for small molecules on silicon and metals, r²SCAN+rVV10's energy from the gas was off by 0.38 eV on average (70% of their mean size), and too low in 16. RPBE has no dispersion term, so can put a state that dispersion binds, as it does a large adsorbed molecule, far too high. The methods' agreement is therefore also counted without it."], "members": [{"member": "0", "note": "Its own record lists a doubt.", "r²SCAN+rVV10": -0.87, "HSE06-D3(BJ)": -0.75, "rev-vdW-DF2": -0.71, "RPBE": -0.36, "ωB97M-V": -0.79}, {"member": "2", "note": "Its own record lists a doubt. Its path also pulls a cation from its site. It's at Ga84, which its earlier steps chose, so other members may be at other sites of the glass.", "HSE06-D3(BJ)": -0.52, "rev-vdW-DF2": -0.51, "RPBE": -0.29, "ωB97M-V": -0.49}]}, {"quantity": "the reaction energy, in eV", "methods_and_checks": ["Plane-wave PAW DFT on slabs in the DFT code, with no zero-point terms. A learned potential proposed the structures, r²SCAN+rVV10 converged them, and any other method is a single point on those. This sort of step hasn't been checked against measurements. Where 17 saddles from the same search were set against experiments, mostly for small molecules on silicon and metals, r²SCAN+rVV10's energy from the gas was off by 0.38 eV on average (70% of their mean size), and too low in 16. RPBE has no dispersion term, so can put a state that dispersion binds, as it does a large adsorbed molecule, far too high. The methods' agreement is therefore also counted without it."], "members": [{"member": "0", "note": "Its own record lists a doubt. Its path ends as F (on 1 Ga) + H (on 1 O). It's to the lowest product found, which is at another bond or site than the path. The path's own is -1.83 eV in r²SCAN+rVV10. The lowest product also has In64–O72 formed, which its energy includes. r²SCAN+rVV10 chose that product, and in RPBE the record's other one is lower.", "r²SCAN+rVV10": -1.96, "HSE06-D3(BJ)": -1.66, "rev-vdW-DF2": -1.49, "RPBE": -0.81, "ωB97M-V": -1.89}, {"member": "2", "note": "Its own record lists a doubt. Its path also pulls a cation from its site. It's at Ga84, which its earlier steps chose, so other members may be at other sites of the glass. It's to the lowest product found. The lowest product also has Zn62–O69, In63–F94, Zn73–O82 and Ga81–O82 formed, and In31–F94, In63–O82, In64–O72, O69–Ga81, O69–Ga84, O72–Ga84 and Zn73–F94 parted, which its energy includes. In the lowest product the surface's protons have also moved (H95 from O82 to O72). The lowest product found is another form of *GaF₂–F + H (on 1 O).", "r²SCAN+rVV10": -0.92, "HSE06-D3(BJ)": -1.08, "rev-vdW-DF2": -0.96, "RPBE": -1.42, "ωB97M-V": -0.93}], "agreement": {"margin": 0.03, "all methods but RPBE": {"on_each_member's_sign": {"agree": 2, "disagree": 0}, "on_each_pair's_order": {"agree": 1, "disagree": 0}}, "all methods": {"on_each_member's_sign": {"agree": 2, "disagree": 0}, "on_each_pair's_order": {"agree": 0, "disagree": 1}}, "HSE06-D3(BJ) against r²SCAN+rVV10": {"on_each_member's_sign": {"agree": 2, "disagree": 0}, "on_each_pair's_order": {"agree": 1, "disagree": 0}, "mean_difference": 0.07, "mean_absolute_difference_as_percent_of_the_mean_size": 16.0, "mean_absolute_difference_in_changes_between_members_as_percent_of_their_mean_size": 44.2}, "rev-vdW-DF2 against r²SCAN+rVV10": {"on_each_member's_sign": {"agree": 2, "disagree": 0}, "on_each_pair's_order": {"agree": 1, "disagree": 0}, "mean_difference": 0.215, "mean_absolute_difference_as_percent_of_the_mean_size": 17.7, "mean_absolute_difference_in_changes_between_members_as_percent_of_their_mean_size": 49.0}, "ωB97M-V against r²SCAN+rVV10": {"on_each_member's_sign": {"agree": 2, "disagree": 0}, "on_each_pair's_order": {"agree": 1, "disagree": 0}, "mean_difference": 0.03, "mean_absolute_difference_as_percent_of_the_mean_size": 2.8, "mean_absolute_difference_in_changes_between_members_as_percent_of_their_mean_size": 7.7}, "RPBE against r²SCAN+rVV10": {"on_each_member's_sign": {"agree": 2, "disagree": 0}, "on_each_pair's_order": {"agree": 0, "disagree": 1}, "mean_difference": 0.325, "mean_absolute_difference_as_percent_of_the_mean_size": 57.3, "mean_absolute_difference_in_changes_between_members_as_percent_of_their_mean_size": 158.7}}}]}